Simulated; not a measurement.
{"step": "chain-C6* → 2 CCC*", "abbreviations": {"chain-C6": "a chain of bare carbon atoms, C6"}, "face": "IrSi(011)", "about": "Part of a survey of atoms and small clusters of C, B, Si and P, some with N or O, which a precursor or co-reactant might leave in the thermal atomic layer deposition of IrSi on itself. The slab was cut from the crystal at rev-vdW-DF2's lattice (a = 5.556, b = 3.295, c = 6.265 Å), and is 7.4 Å thick, with its lowest 50% of atoms held and Si outermost. In rev-vdW-DF2 it had the lowest surface energy, by only 1 to 3%, of 38 endings of 9 low-index faces that aren't polar, each in its smallest cell, at chemical potentials midway between those of the film's equilibria with its two neighbouring solids. In rev-vdW-DF2's tests of this slab with Cl, CO and an adatom, a finer k-mesh than the energies' moved an energy of adsorption by up to 0.03 eV (1.6%), and more held layers by 0.07 eV (4.1%), where the percentages are of those energies' mean size.", "method": "Plane-wave PAW DFT in our DFT code. rev-vdW-DF2 made the structures and vibrations, from starts that learned potentials proposed, and r²SCAN+rVV10, optB88-vdW and RPBE are single points on those structures. optB88-vdW is close kin to rev-vdW-DF2, so their agreement shows little, and RPBE has no dispersion, so it binds large fragments too weakly. A star marks what is adsorbed. Each fragment is alone in its cell on a clean face, where a film that grows is crowded and rough. Energies are electronic, with no zero-point energy unless they say so. The slab is Ir48Si48, with its lowest 48 atoms held, in a cell of 1.57 nm² by 22.5 Å, with a dipole correction. Its k-mesh is 2×2 shifted for structures and 2×2 shifted for energies, which are extrapolated from a Gaussian smearing of 0.2 eV. Each energy had a search for lower electronic states. rev-vdW-DF2's also tested for a magnet, and the other methods have spin only where it found one. Wavenumbers are with the slab held still, so by the reduced mass the stretch of a bond to one of its atoms is too low, by up to about half where that atom is much the lighter. Reactants and products are each at their lowest found, and apart, from runs that aren't among those timed here. Atoms count as bonded within 1.22 times the sum of their covalent radii plus 0.1 Å, and hollows of different stacking aren't told apart.", "search": "The learned potential PET-MAD began 18 scans and 40 guesses with the bonds half made, and refined the lowest, which it also tried at 24 other places. Another learned potential climbed from 32 copies of the lowest tops. DFT tried 1 of the lowest paths, and a lower one may exist. Moves between sites and conformers are taken to be faster than the step. One calculator jumped between all these structures, which is the likely cause of any warning on its trajectory's energy.", "known_errors": ["Against 15 barriers of small molecules on Ru, Rh, Ir and NiAl, derived from measurements (three are those of functionals that match molecular beams, one of them RPBE), the mean absolute error was 0.41 eV (46% of the mean size) in rev-vdW-DF2, 0.50 (55%) in r²SCAN+rVV10, 0.35 (39%) in optB88-vdW and 0.16 (18%) in RPBE. On average rev-vdW-DF2 put the 7 from the gas 0.56 eV (77%) too low, the 5 splittings on the surface 0.29 eV (31%) too low and the 3 recombinations 0.28 eV (22%) too high. In rev-vdW-DF2, 29 differences between them of over 0.2 eV (0.87 on average) were 58% off, and 86% had the right sign. So rev-vdW-DF2 missed our pass mark (0.2 eV and 25%, with differences under 50% off and 85% right in sign). RPBE met it. Trends between faces are barely tested. No measured case had a halogen, a precursor or a large ligand, or was on Mo or a silicide.", "No measured case had B, Si, P, a bare cluster or a C–C scission, and the error in an energy of formation grows with each atom.", "A random 162 steps were searched again on PET-MAD alone, about three times as hard and from another seed. In rev-vdW-DF2 its top was over 0.1 eV lower (about 14% of a typical barrier) in 24, and that much higher in 11. Only 10 of the lower ones were converged saddles that lead to the products, and those were at most 0.5 eV lower.", "As a test of the program alone, VASP made r²SCAN+rVV10 single points on the same structures for 1099 steps of smaller fragments without spin. Its barriers differed from our DFT code's by a mean 0.004 eV (0.6% of their mean size), and by at most 0.03."], "outcome": "The top is a saddle that was converged on DFT's forces, with a negative curvature along its mode. DFT relaxations from its two sides gave the structures before and after it. Those could stop at 0.05 eV/Å, so either may be a shelf and no true minimum.", "top_above_the_reactants_eV": {"rev-vdW-DF2": 1.13, "r²SCAN+rVV10": 1.04, "optB88-vdW": 1.51, "RPBE": 1.69, "range": "0.65 eV, 48% of their mean size (0.47 eV without RPBE)"}, "reaction_energy_eV": {"rev-vdW-DF2": 0.65, "r²SCAN+rVV10": 0.53, "optB88-vdW": 0.99, "RPBE": 1.13, "range": "0.60 eV, 73% of their mean size (0.46 eV without RPBE)", "signs": "agree"}, "rates": {"about": "By transition-state theory, at kT/h over the highest in free energy of the top and the two sides, with no tunnelling, diffusion or count of equivalent paths. Where two fragments meet, a constant is per site, and is to be multiplied by both coverages. The adsorbate's atoms vibrate harmonically on a rigid slab, with imaginary modes and those under 50 cm⁻¹ raised to that, which understates the entropy of what is loosely bound.", "°C": [200, 300, 400], "forward": {"rev-vdW-DF2_zero_point_change_to_the_top_eV": -0.1, "rev-vdW-DF2_prefactor_over_the_top_at_300_°C_per_s": "1.3e+12", "log10_rate_constant_per_s": {"rev-vdW-DF2": [1.1, 3.0, 4.4], "r²SCAN+rVV10": [2.1, 3.9, 5.1], "optB88-vdW": [-3.0, -0.3, 1.6], "RPBE": [-4.9, -1.9, 0.2], "range": [7.0, 5.8, 4.9], "range_without_RPBE": [5.1, 4.2, 3.5]}}, "backward": {"rev-vdW-DF2_zero_point_change_to_the_top_eV": -0.04, "rev-vdW-DF2_prefactor_over_the_top_at_300_°C_per_s": "8.6e+12", "log10_rate_constant_per_s": {"rev-vdW-DF2": [8.1, 9.0, 9.6], "r²SCAN+rVV10": [7.9, 8.8, 9.4], "optB88-vdW": [7.7, 8.6, 9.3], "RPBE": [7.3, 8.3, 9.0], "range": [0.8, 0.7, 0.6], "range_without_RPBE": [0.4, 0.4, 0.3]}}}, "in_rev-vdW-DF2": {"apart": {"chain-C6*": "C to 1 Si (×2); C to 2 Ir and 1 Si", "CCC*": "C to 2 Ir and 1 Si; C to 1 Ir; C to 1 Ir and 1 Si"}, "along_the_path": {"before": {"eV_against_the_top_on_the_structures_mesh": -1.04, "parting_C3–C4_Å": 1.48, "bonded": "C to 1 Ir and 1 Si (×3); C to 1 Ir (×2); C to 2 Ir and 1 Si"}, "top": {"eV_against_the_top_on_the_structures_mesh": 0.0, "parting_C3–C4_Å": 2.21, "bonded": "C to 1 Ir and 1 Si (×3); C to 1 Ir (×2); C to 2 Ir and 1 Si"}, "after": {"eV_against_the_top_on_the_structures_mesh": -0.54, "parting_C3–C4_Å": 3.05, "bonded": "C to 1 Ir and 1 Si (×2); C to 2 Ir and 1 Si (×2)"}}, "at_the_top": {"bonds_to_the_slab_Å": {"C1–Si(s)": [1.86], "C1–Ir(s)": [2.12], "C2–Ir(s)": [2.22], "C3–Si(s)": [1.9], "C3–Ir(s)": [2.21], "C4–Si(s)": [1.91], "C4–Ir(s)": [2.2], "C5–Ir(s)": [2.49], "C6–Si(s)": [1.87], "C6–Ir(s)": [2.25, 2.27]}, "own_bonds_Å": {"C1–C2": 1.35, "C2–C3": 1.38, "C4–C5": 1.35, "C5–C6": 1.32}, "bader_charge_e": -3.35, "bader_charges_e": {"C1": -0.78, "C2": -0.22, "C3": -0.69, "C4": -0.64, "C5": -0.24, "C6": -0.79}, "work_function_eV": {"clean": 4.95, "with_it": 5.11}, "d_band_centre_of_the_bonded_atoms_when_clean_eV": -2.11, "largest_move_of_a_slab_atom_Å": 0.37, "wavenumbers_cm-1": "378i 267 279 319 351 353 371 398 434 451 483 498 513 568 1079 1145 1502 1626", "structure_Å": "C1 0.00 0.00 0.94; C2 -1.00 0.91 0.97; C3 -1.49 2.20 1.03; C4 0.06 3.77 1.07; C5 1.34 3.34 1.05; C6 2.63 3.15 0.83; Ir(s) -0.42 -1.32 -0.67; Si(s) 1.70 -0.11 0.20; Ir(s) -2.38 0.61 -0.74; Ir(s) -0.70 3.04 -0.86; Si(s) -3.03 2.99 0.28; Si(s) -0.49 5.38 0.20; Ir(s) 1.91 2.07 -1.01; Ir(s) 3.44 4.69 -0.64; Si(s) 4.26 2.43 0.27"}}, "run_times": ["a search for a fragment's poses with the learned potential PET-MAD (102 atoms): 764 s on 16 vCPUs (Intel Xeon).", "a search for a step's saddles with the learned potential PET-MAD (102 atoms): 782 s on 16 vCPUs (Intel Xeon).", "rev-vdW-DF2 search for a saddle and its ends in our DFT code, with the learned potential PET-MAD choosing the steps (102 atoms): 1,812 s on 16 vCPUs (Intel Xeon).", "rev-vdW-DF2 relaxation of a slab in our DFT code (96 atoms): 55 s on 16 vCPUs (AMD EPYC).", "rev-vdW-DF2 single point on a slab in our DFT code, with a search for lower electronic states, 3 runs (96 to 102 atoms): 24 to 521 s each on 16 vCPUs (AMD EPYC, Intel Xeon).", "r²SCAN+rVV10 single point on a slab in our DFT code, with a search for lower electronic states, 2 runs (96 to 102 atoms): 126 to 387 s each on 16 vCPUs (AMD EPYC, Intel Xeon).", "optB88-vdW single point on a slab in our DFT code, with a search for lower electronic states, 2 runs (96 to 102 atoms): 24 to 53 s each on 16 vCPUs (AMD EPYC).", "RPBE single point on a slab in our DFT code, with a search for lower electronic states, 2 runs (96 to 102 atoms): 22 to 33 s each on 16 vCPUs (AMD EPYC).", "searches for saddles and their ends with a learned potential, and not DFT (102 atoms): 14 s on one shared H100.", "rev-vdW-DF2 force constants of an adsorbate by finite differences in our DFT code (102 atoms): 1,036 s on 16 vCPUs (AMD EPYC)."]}